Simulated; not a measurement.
{"formula": "Cs3La2PuS6", "space_group": "C2/m", "property": "refractive index and optical absorption", "method": {"name": "r²SCAN+rVV10 by independent particles, moved to HSE06's gap, without excitons, local fields, phonons or spin–orbit coupling", "program": "dft", "known_error": "We have no test on magnets, and in our tests on 54 other crystals with direct gaps over 1.2 eV, it missed the refractive index measured below the gap by 3% on average."}, "notes": ["Spin–orbit coupling, which is left out, splits a partly filled f shell, and may change the gap and this spectrum markedly.", "The onsets share the error of HSE06's gap. We have no test on such magnets, and in our tests on four magnetic dioxides of actinides HSE06 missed the measured gap by 0.3 eV on average.", "Coordinates of k are in the reciprocal axes of the conventional cell.", "The remaining notes are on the crystal's structure and ground state.", "A partly filled 5f shell has several states in r²SCAN, and a calculation can end in one that is up to 0.1 eV per atom above the lowest, with another gap and another ranking of the magnetic orders.", "r²SCAN puts the filled 5f levels of plutonium too high and the empty ones too low, so the real gap may be much wider than r²SCAN's.", "With spin–orbit coupling a gap in r²SCAN+rVV10 is usually too narrow, so it needn't be nearer the real one than the gap without.", "r²SCAN+rVV10 can choose the wrong magnetic order, or give one to a crystal that really has none."], "caution": "Some of these results are doubtful; see the notes after them.", "structure": {"cell": {"a": 7.375, "b": 12.823, "c": 8.389, "beta": 107.11}, "sites": [["Cs", "2a", 0, 0, 0], ["Cs", "4g", 0, 0.3321, 0], ["La", "4h", 0, 0.1666, 0.5], ["Pu", "2d", 0, 0.5, 0.5], ["S", "4i", 0.2369, 0, 0.6881], ["S", "8j", 0.2249, 0.3368, 0.6872]], "relaxed_in": "r²SCAN+rVV10", "starting_structure": "a calculated one from the Alexandria database"}, "values": {"refractive_index_at_long_wavelengths": 2.07, "electronic_permittivity": 4.3, "refractive_index_at_589_nm": 2.15, "refractive_index_at_589_nm_by_polarisation": {"nearly perpendicular to the ab plane": 2.07, "at 4° from a": 2.18, "along b": 2.19}, "birefringence_at_long_wavelengths": 0.098, "birefringence_at_589_nm": 0.124, "abbe_number": null, "onset_of_direct_absorption_at_1_per_μm_eV": 3.02, "onset_above_band_gap_eV": 0.54, "onset_of_direct_absorption_at_10_per_μm_eV": 4.39, "direct_absorption_at_589_nm_per_μm": 0, "efficiency_of_an_ideal_solar_cell_0.5_μm_thick_by_direct_absorption_percent": 4.7}, "ground_state": {"method": "r²SCAN+rVV10", "program": "dft", "energy_above_hull_meV_per_atom": 3, "magnetic_order": "ferromagnetic", "kind_of_order_is_decided_in_this_method": false}, "notes_on_the_results": {"notes": ["Every transition is moved up by 1.67 eV, which makes the least direct gap 2.69 eV, as in HSE06. The band gap in HSE06 is 2.47 eV, and without phonons nothing is absorbed between the two.", "The transition across r²SCAN+rVV10's least direct gap, at the zone-boundary point k = (0, 1, 0.5), is forbidden or nearly so: its Kane energy 2|p|²/m is under 0.01 eV. The first transition at that point whose mean Kane energy is 1 eV or more lies 2.88 eV higher.", "Direct absorption that is under 1 per μm, but can still matter in a thick piece, begins at the least direct gap of 2.69 eV.", "Some polarisation reaches 1 per μm at 2.73 eV, but from 2.81 to 2.98 eV none does, and only at 3.14 eV do they all. The first polarisation lies along b and the last at 42° from c, 90° apart. In between, the strongest absorption falls back to 0.35 per μm, at 2.93 eV.", "Up to 10 eV, the mean ε₂, smoothed by 0.1 eV, has peaks of 5.4 at 6.4 eV and 7.5 at 8.9 eV.", "The mean index rises by 0.0662 from 656 to 486 nm, for an Abbe number of 17.3, which doesn't count, since the crystal absorbs at or near those wavelengths.", "Sunlight (AM1.5G) offers 6.5 mA/cm² above the band gap of 2.47 eV, of which a film 500 nm thick on a mirror, with no reflection at its front, absorbs 2.4 by direct transitions. With only the radiative loss of a perfect absorber with that gap, a film's efficiency would be 4.7%. That is as uncertain as the absorption near the edge.", "The shift exceeds the gap that it corrects, so the strength of the absorption near the edge is uncertain. Where that absorption is strong, the index is uncertain too, even at long wavelengths. In a magnet one shift for all transitions is crude, and those within an ion's own shell, which colour many such crystals, are missing. With Pu, spin–orbit coupling could lower the edge by anything from almost nothing to about 1.2 eV, and no value from this spectrum is corrected for that. If p, d or f levels of Pu form a band edge, spin–orbit coupling mixes them, which can brighten a weak or forbidden transition, though not one that parity forbids, and can shrink the spread between polarisations. r²SCAN+rVV10 misplaces the f levels of La and Pu, so the transitions from or to them are unreliable.", "A weaker band lies below the main absorption, and the onset at 1 per μm may be either's.", "The remaining notes are on the crystal's structure and ground state.", "The ground state's moments on plutonium are the spins alone, without the orbital moments that spin–orbit coupling brings. The real moments on plutonium, and their order, may be quite different, or they may vanish.", "The magnetic order is undecided, since the lowest states are too close to rank with confidence. The spins lie 7.4 Å or more apart and hardly couple, so they would be paramagnetic at all but the lowest temperatures."]}, "run_times": {"this_property": ["HSE06 single point with band energies, 2 runs (12 atoms, 3×3×3 k-mesh, bands at 7 k-points, spin-polarised): 6.0 to 53 min each on 16 vCPUs.", "PBEsol+U single point, 2 runs (12 atoms, 8 k-points, spin-polarised): 19 s each on 4 vCPUs (Intel Xeon).", "PBEsol+U search for the lowest filling of the orbitals (12 atoms, 8 k-points, spin-polarised, light settings): 2.1 min on 4 vCPUs (Intel Xeon).", "r²SCAN+rVV10 single point with independent-particle optics, 2 runs (12 atoms, 120 k-points, spin-polarised): 79 s (1 k-point for the optics, 56 empty bands) and 16 min (102 empty bands, k·p interpolation between the k-points) on 16 vCPUs (Intel Xeon).", "Together these used 20 vCPU-hours."]}}